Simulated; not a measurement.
{"material": "amorphous Zn₅₈Sn₄₂ oxide", "family": "amorphous oxide semiconductors", "design": {"base": "Zn", "second": "Sn", "second_percent": 42, "third": null, "third_percent": 0, "fourth": null, "fourth_percent": 0}, "nominal_atomic_percent": {"O": 58.68, "Sn": 17.36, "Zn": 23.97}, "method": "One cell of this glass, which learned potentials quenched from the melt and DFT then relaxed. One cell's values scatter about the glass's. Springs kept the hot anions from pairing. So fast a quench leaves more disorder than a real glass has, and the composition may really crystallise or unmix. VASP then calculated the cells in r²SCAN+rVV10 at one k-point, without spin. A cell counts as relaxed if no force is over 0.15 eV/Å. A learned potential proposes how the ions follow a strain or a field, and directions in which it slides are pinned. That can leave one cell's modulus a fifth too high. The moduli are Voigt's averages, an upper bound. Neighbours are counted within 1.32 times the cation's usual distance to its three nearest anions, and their means are over the cations. The mean bond length averages each kind of bond's median. The formation energy is from the elements' crystals and molecules, whose runs had their own cutoff and k-meshes, with no correction. The electrons' responses are plain r²SCAN's. ε∞ is from our DFT code, by perturbation theory on a 3×3×3 mesh, with the cells as VASP had relaxed them. The ions' part of κ is VASP's, with Born charges from a finite field at one k-point. The spectrum is VASP's, of independent electrons on a 3×3×3 mesh, with the empty bands raised by HSE06's shift. Tauc's line is fitted where α is 30,000 to 200,000 per cm, and no gap is given where it ends well below the cells' lowest transitions. The index is at 633 nm, from our DFT code's ε∞, with that spectrum's dispersion.", "check_against_measurements": {"summary": "Against measurements on dense films and bulk glasses of oxides and oxynitrides, this method's mean error, and its root-mean-square error in a change, were: density 1% low and 5% (45 cases); Young's modulus 18% low and 21% (29 cases); index 1% high and 3% (34 cases); dielectric constant κ 3% low and 37% (76 cases); Tauc gap 13% low and 23% (31 cases, and 1 with no value). Over amorphous materials of all sorts, they were 1% high and 2% for 50 bond lengths, and 1% high and 13% for 53 coordination numbers. No formation energy or thermal conductivity was compared. Those cases had ε∞ from VASP's finite field at one k-point, so the index and κ with our DFT code's ε∞ haven't been compared with measurements.", "properties": {"density": {"bar": "met", "least_change_taken_as_resolved": "12%"}, "Young's modulus": {"bar": "missed, with an error in a change of 21% (23% among films), against a bar of 11% and 64% for predicting no change", "least_change_taken_as_resolved": "26%"}, "refractive index": {"bar": "missed, with an error in a change of 4.1% among films, against a bar of 3.5% and 19% for predicting no change", "least_change_taken_as_resolved": "7%"}, "dielectric constant κ": {"bar": "missed, with an error in a change of 37% (45% among films), against a bar of 15% and 90% for predicting no change", "least_change_taken_as_resolved": "57%"}, "mean bond length": {"bar": "missed, with an error in a change of 2.7% among films, against a bar of 2% and 22% for predicting no change", "least_change_taken_as_resolved": "4%"}, "mean coordination number": {"bar": "missed, with an error in a change of 13% (15% among films), against a bar of 10% and 69% for predicting no change", "least_change_taken_as_resolved": "17%"}}}, "atoms_in_the_cell": {"O": 58, "Sn": 17, "Zn": 24}, "density_g_per_cm3": 6.147, "youngs_modulus_gpa": 116.837, "mean_coordination": 4.902, "mean_bond_length_angstrom": 2.025, "formation_energy_ev_per_atom": -1.675, "static_dielectric_constant": 13.694, "refractive_index": 2.139, "bulk_modulus_gpa": 106.566, "shear_modulus_gpa": 44.348, "electronic_dielectric_constant": 4.303, "hse06_gap_between_levels_at_gamma_ev": 2.116, "failures": [], "structure_from_the_learned_potential": {"cubic_cell_side_angstrom": 10.672, "positions_angstrom": {"O": [[8.6, 8.865, 4.458], [0.685, 10.067, 2.835], [6.261, 9.418, 2.816], [8.986, 8.283, 7.521], [9.012, 7.13, 10.102], [5.613, 0.905, 4.545], [7.934, 6.543, 1.95], [2.911, 5.388, 10.156], [0.616, 0.956, 5.275], [7.625, 4.982, 8.889], [9.873, 1.279, 0.116], [4.149, 5.568, 7.628], [5.874, 3.598, 3.43], [0.562, 8.879, 5.814], [2.932, 0.437, 6.826], [2.012, 2.927, 8.303], [3.76, 8.39, 6.385], [4.166, 3.056, 6.193], [3.573, 8.046, 9.42], [7.965, 3.701, 0.934], [0.992, 7.705, 0.673], [6.661, 6.504, 4.711], [7.642, 2.031, 8.368], [6.09, 6.667, 10.029], [2.762, 4.646, 2.048], [6.86, 1.197, 0.278], [10.437, 5.338, 0.989], [10.598, 6.999, 3.253], [8.178, 0.767, 2.69], [4.395, 2.053, 1.353], [1.086, 8.901, 8.297], [10.532, 0.868, 8.017], [6.484, 7.401, 7.564], [0.947, 3.887, 4.369], [9.079, 4.214, 3.868], [0.596, 5.98, 8.492], [3.382, 9.888, 4.223], [10.469, 2.206, 2.722], [6.268, 9.201, 10.426], [5.469, 0.887, 7.203], [1.837, 2.723, 0.419], [9.297, 6.352, 5.988], [6.898, 3.98, 6.207], [5.364, 4.622, 1.001], [9.907, 3.606, 6.367], [9.872, 3.44, 9.215], [2.777, 2.133, 3.676], [9.087, 9.272, 1.296], [3.844, 5.403, 4.628], [3.513, 9.374, 0.999], [7.624, 10.07, 8.52], [1.65, 0.22, 10.319], [4.758, 3.263, 9.251], [6.425, 9.388, 5.703], [4.781, 7.217, 2.193], [4.198, 0.622, 9.382], [8.392, 1.206, 5.509], [1.308, 6.307, 5.849]], "Sn": [[1.058, 10.457, 6.887], [8.422, 3.754, 7.615], [1.918, 8.948, 10.132], [0.119, 7.388, 7.194], [9.973, 0.365, 1.841], [10.021, 2.419, 4.772], [10.521, 5.527, 4.649], [4.809, 7.874, 0.295], [4.537, 10.164, 5.851], [3.672, 3.741, 0.322], [6.181, 0.574, 9.184], [9.707, 7.315, 1.37], [7.375, 10.489, 4.256], [0.67, 1.997, 9.572], [7.701, 7.721, 5.951], [7.582, 8.089, 9.109], [3.769, 2.044, 7.901]], "Zn": [[3.397, 0.663, 0.499], [5.103, 4.922, 6.056], [6.697, 7.499, 3.019], [2.307, 5.043, 8.349], [2.786, 3.686, 4.955], [1.69, 5.853, 0.909], [4.268, 9.097, 2.815], [4.626, 2.07, 3.338], [8.364, 2.391, 10.258], [9.525, 3.907, 1.965], [4.532, 7.455, 7.833], [9.907, 5.345, 9.719], [6.139, 2.25, 5.866], [8.686, 0.571, 7.419], [1.929, 0.438, 3.888], [7.15, 5.438, 0.529], [5.639, 5.01, 8.876], [3.046, 6.963, 5.385], [6.32, 2.856, 1.535], [7.243, 4.672, 4.28], [1.612, 3.083, 2.417], [10.514, 8.797, 4.043], [7.223, 10.161, 1.247], [4.557, 5.207, 2.792]]}}, "structure_relaxed_by_dft": {"cubic_cell_side_angstrom": 10.684, "positions_angstrom": {"O": [[8.614, 8.873, 4.473], [0.694, 10.082, 2.829], [6.267, 9.43, 2.822], [8.999, 8.289, 7.539], [9.028, 7.143, 10.116], [5.619, 0.898, 4.544], [7.937, 6.557, 1.956], [2.927, 5.404, 10.165], [0.607, 0.953, 5.28], [7.637, 5.004, 8.887], [9.885, 1.27, 0.109], [4.155, 5.582, 7.627], [5.888, 3.581, 3.433], [0.549, 8.891, 5.828], [2.936, 0.438, 6.833], [2.018, 2.923, 8.316], [3.762, 8.407, 6.398], [4.165, 3.066, 6.204], [3.573, 8.05, 9.434], [7.985, 3.707, 0.935], [0.991, 7.718, 0.677], [6.671, 6.508, 4.724], [7.652, 2.034, 8.387], [6.099, 6.668, 10.042], [2.762, 4.657, 2.05], [6.869, 1.197, 0.285], [10.449, 5.349, 0.991], [10.595, 7.004, 3.26], [8.194, 0.763, 2.699], [4.392, 2.057, 1.355], [1.102, 8.908, 8.307], [10.545, 0.857, 8.035], [6.494, 7.413, 7.579], [0.945, 3.893, 4.384], [9.085, 4.216, 3.873], [0.6, 5.984, 8.502], [3.386, 9.909, 4.232], [10.478, 2.205, 2.722], [6.267, 9.202, 10.439], [5.479, 0.896, 7.201], [1.826, 2.749, 0.415], [9.302, 6.351, 6.003], [6.908, 3.98, 6.206], [5.371, 4.619, 1.009], [9.913, 3.601, 6.373], [9.886, 3.439, 9.22], [2.774, 2.144, 3.68], [9.101, 9.281, 1.296], [3.858, 5.412, 4.635], [3.516, 9.382, 0.998], [7.628, 10.081, 8.529], [1.662, 0.231, 10.324], [4.763, 3.268, 9.262], [6.429, 9.389, 5.708], [4.781, 7.224, 2.202], [4.213, 0.617, 9.387], [8.406, 1.197, 5.51], [1.304, 6.325, 5.853]], "Sn": [[1.062, 10.469, 6.894], [8.426, 3.759, 7.622], [1.922, 8.964, 10.147], [0.12, 7.397, 7.209], [9.986, 0.365, 1.837], [10.029, 2.42, 4.774], [10.529, 5.534, 4.659], [4.813, 7.873, 0.296], [4.546, 10.176, 5.86], [3.673, 3.749, 0.325], [6.198, 0.593, 9.189], [9.716, 7.321, 1.374], [7.384, 10.496, 4.263], [0.672, 1.999, 9.583], [7.71, 7.732, 5.964], [7.594, 8.099, 9.127], [3.777, 2.046, 7.907]], "Zn": [[3.419, 0.655, 0.501], [5.121, 4.935, 6.062], [6.694, 7.508, 3.031], [2.32, 5.053, 8.355], [2.791, 3.699, 4.958], [1.691, 5.867, 0.907], [4.262, 9.104, 2.821], [4.622, 2.055, 3.337], [8.382, 2.399, 10.27], [9.543, 3.915, 1.97], [4.541, 7.473, 7.846], [9.914, 5.347, 9.729], [6.127, 2.268, 5.841], [8.701, 0.567, 7.424], [1.931, 0.447, 3.89], [7.155, 5.44, 0.54], [5.641, 5.023, 8.889], [3.059, 6.963, 5.405], [6.336, 2.849, 1.532], [7.249, 4.674, 4.271], [1.61, 3.092, 2.417], [10.54, 8.813, 4.046], [7.23, 10.166, 1.247], [4.556, 5.221, 2.797]]}}, "run_times": ["r²SCAN response to a field in our DFT code, 4 runs (99 to 102 atoms): 29 to 34 s each on one H100."]}